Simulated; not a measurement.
{"formula": "Ti5IrGa2", "space_group": "I4/mmm", "property": "Mössbauer parameters", "of": {"nucleus": "193Ir"}, "method": {"name": "r²SCAN", "program": "dft", "known_error": "These runs use the DFT code's usual PAW data, as the ground state did."}, "notes": ["The hyperfine field rests on the calculated magnetic order, leaves out its orbital and dipolar parts, which can be as large, and isn't given as a value. It has hardly been tested at this nucleus, and may be several times off.", "Spin–orbit coupling is left out, which can move the gradients at and beside Ir. In our tests it moved some heavy elements' by next to nothing, and Bi's in Bi₂Se₃ by over half.", "The gradients are those of the magnetic state, whose order, uneven filling of the orbitals or slight distortion can give a site a gradient or an asymmetry that the structure's symmetry forbids."], "caution": "The crystal's structure or ground state is in some doubt; see the notes after the results.", "structure": {"cell": {"a": 4.539, "c": 12.017}, "sites": [["Ti", "2a", 0, 0, 0], ["Ti", "8g", 0, 0.5, 0.1216], ["Ir", "2b", 0, 0, 0.5], ["Ga", "4e", 0, 0, 0.2456]], "relaxed_in": "r²SCAN", "starting_structure": "a calculated one from the Alexandria database"}, "values": {"sites": {"Ir": {"isomer_shift_mm_per_s": 1.88, "quadrupole_splitting_mm_per_s": 3.82, "Vzz_1e21_V_per_m2": 24.8, "asymmetry": 0.0, "Vzz_axis": "along c", "contact_hyperfine_field_T": null}}}, "ground_state": {"method": "r²SCAN", "program": "dft", "energy_above_hull_meV_per_atom": 74, "magnetic_order": "antiferromagnetic", "kind_of_order_is_decided_in_this_method": false}, "notes_on_the_results": {"notes": ["The parameters are for atoms at rest. Velocities are for the γ ray of 73 keV. The splitting has the sign of eQVzz, for the ground level's tabulated quadrupole moment Q of +751 mb (Stone, IAEA, INDC(NDS)-0833, 2021).", "At Ir the calculation gives a contact hyperfine field of zero.", "By Löwdin's projections in the DFT code, Ir's d orbitals hold 7.85 electrons, and dxy + dx²−y² − (dxz + dyz)/2 − dz² is +0.05, with z along the axis of Vzz. These counts move charge from anions to cations, so they compare only between sites with like neighbours, and to about 0.03 electron. A positive imbalance makes Vzz more positive, but uneven p orbitals, which aren't counted, often outweigh it.", "The isomer shift is against Ir metal, from the density at the nucleus by a straight line that is fitted to the measured shifts of 7 sites. So few sites make the known error itself unsure, and five of them are complex ions, which we calculated in salts of our own choice.", "The remaining notes are on the crystal's structure and ground state.", "The magnetic order is undecided, since the lowest states are too close to rank with confidence. Only some starts reach its moments, and DFT often gives such a metal moments that the real one lacks, so this one's may not be real."]}, "run_times": {"this_property": ["r²SCAN single point with electric field gradients (16 atoms, 800 k-points, spin-polarised): 4.3 min on 16 vCPUs (Intel Xeon).", "r²SCAN single point with electric field gradients on a coarser k-mesh as a check (16 atoms, 392 k-points, spin-polarised): 2.6 min on 16 vCPUs (Intel Xeon).", "r²SCAN single point (16 atoms, 400 k-points, spin-polarised): 78 s on 16 vCPUs (AMD EPYC).", "Together these used 2.2 vCPU-hours."]}}